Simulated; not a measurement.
{"formula": "Ca2CoSi", "space_group": "R3m", "property": "electric field gradients and quadrupole couplings", "method": {"name": "r²SCAN+rVV10", "program": "dft", "known_error": "In our tests on 74 crystals, none a known magnet or with a U, 83 quadrupole couplings lay typically 10% from the measured ones, but small ones can be far off, and in four salts with nearly degenerate d orbitals Fe's Mössbauer splittings were mostly 1.6 to 3 times too large."}, "notes": ["The gradients are for atoms at rest. Vzz is the tensor's principal value of largest size. A coupling is the size of eQVzz/h, for the isotope's tabulated quadrupole moment Q (Stone, IAEA, INDC(NDS)-0833, 2021). A site's number counts its element's sites in the structure's order.", "The gradients are those of the magnetic state, whose order, uneven filling of the orbitals or slight distortion can give a site a gradient or an asymmetry that the structure's symmetry forbids. Where it makes a site's atoms differ, the largest is given. An NQR line leaves out the hyperfine field of that order, which would split it.", "The remaining notes are on the crystal's structure and ground state.", "r²SCAN puts the magnetic metals Cr, Fe and Co too low in energy beside many of their compounds, so one that has been made can seem unstable, most of all where that element is among its competing phases."], "caution": "Some of these results are doubtful; see the notes after them.", "structure": {"cell": {"a": 3.949, "c": 22.751}, "sites": [["Ca", "3a", 0, 0, 0], ["Ca", "3a", 0, 0, 0.1737], ["Co", "3a", 0, 0, 0.4203], ["Si", "3a", 0, 0, 0.7536]], "relaxed_in": "r²SCAN+rVV10", "starting_structure": "a calculated one from the Alexandria database"}, "values": {"sites": {"Ca1": {"Vzz_1e21_V_per_m2": 0.32, "asymmetry": 0.92, "isotope": "43Ca", "quadrupole_coupling_size_MHz": 0.316, "highest_NQR_line_MHz": 0.061}, "Ca2": {"Vzz_1e21_V_per_m2": -0.42, "asymmetry": 0.61, "isotope": "43Ca", "quadrupole_coupling_size_MHz": 0.414, "highest_NQR_line_MHz": 0.085}, "Co": {"Vzz_1e21_V_per_m2": 2.48, "asymmetry": 0.61, "Vzz_axis": "along c", "isotope": "59Co", "quadrupole_coupling_size_MHz": 25.2, "highest_NQR_line_MHz": 5.19}, "Si": {"Vzz_1e21_V_per_m2": 4.36, "asymmetry": 0.05}}}, "ground_state": {"method": "r²SCAN+rVV10", "program": "dft", "energy_above_hull_meV_per_atom": 159, "magnetic_order": "antiferromagnetic"}, "notes_on_the_results": {"notes": ["By Löwdin's projections, Co's d orbitals hold 8.01 electrons, and dxy + dx²−y² − (dxz + dyz)/2 − dz² is −0.15, with z along the axis of Vzz. These counts move charge from anions to cations, so they compare only between sites with like neighbours, and to about 0.03 electron. A positive imbalance makes Vzz more positive, but uneven p orbitals, which aren't counted, often outweigh it.", "At Ca1, Ca2 and Si, a coarser mesh of k-points may change the gradient by up to a quarter, or by 0.04 × 10²¹ V/m² where it is small.", "Where the asymmetry is near 1, Vzz's sign and axis say little.", "The remaining notes are on the crystal's structure and ground state.", "Only some starts reach its moments, and DFT often gives such a metal moments that the real one lacks, so this one's may not be real.", "In its magnetic order, a distortion strains the crystal by up to 0.3%, which is averaged out in the structure that is given."]}, "run_times": {"this_property": ["r²SCAN+rVV10 single point with electric field gradients, 6 runs (8 atoms, spin-polarised): from 95 s (880 k-points) to 4.3 min (1,980 k-points) on 16 vCPUs (AMD EPYC), summing to 18 min.", "r²SCAN+rVV10 single point, 2 runs (8 atoms, 1,350 k-points, spin-polarised): 2.9 to 3.6 min each on 16 vCPUs (AMD EPYC).", "Together these used 6.6 vCPU-hours."]}}